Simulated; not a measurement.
{"material": "amorphous SiO₂/largely crystalline HfO₂ with an oxide layer of 75% P and 25% Ge", "family": "dipole layers between amorphous silica and largely crystalline hafnia", "design": {"dopant": "P", "codopant": "Ge", "share": 25}, "added_cations_1e14_per_cm2": {"Ge": 1.81, "P": 5.44}, "method": "Learned potentials made this structure. NEP89 quenched the two films, and PET-MAD relaxed them, and then, with every mass set to 25 u, melted the middle of the stack at 5000 K, held it at 3200 K for 4.5 ps, cooled it to 1400 K in 9 ps and then to 100 K, and relaxed it. r²SCAN at 500 eV (PAW, Γ point, dipole correction) then relaxed it for up to 12 steps, towards 0.12 eV/Å. Atoms tagged 0 stayed where the potentials put them, and those tagged 2 moved as one body. The undoped stacks' and crystalline oxides' values were calculated beforehand in the DFT code, with the same PAW files. A threshold shift is the vacuum step of a blank, which is the same stack with a layer of HfO₂, less this stack's. In trials with P alone, no chain of bonds joined the silica to the hafnia in 3 of 16 cells. The shift of such a cell is that of two separate faces with the oxide between them, and not of a bonded gate stack.", "check_against_measurements": "This method missed its check: for six elements, differences between mean shifts were 0.32 V off, where 0.25 was allowed and predicting no change gives 0.44. That supports a large change's direction, and not its size. The other quantities are unchecked. No measured shift was compared for Ge. No measured shift was compared for P.", "limits": "There is no silicon channel, gate metal or fixed charge, and the layer was put at the interface by hand. The potentials have no explicit long-range electrostatics. PET-MAD's energies favour large dipoles more than r²SCAN's do, so it probably exaggerates differences between layers. The slab's free faces can set its gap. The melt's height is fixed by an assumed volume for each oxide, which the added thickness mostly repeats.", "note": "This is one small glass. Its step scatters from glass to glass by 0.6 to 1.2 V, depending on the layer, so only the mean of many is a prediction. A state's shares are as the DFT code divides it among the atoms, and another division would give other shares.", "zero_of_the_shifts": "The blank only adds HfO₂ to HfO₂, which should shift nothing, yet its vacuum step lies 0.26 ± 0.05 V from that of the stack with no layer, for an unknown cause. So the zero of these shifts is unsure by about that much, and those from the blank were mostly more negative than the measured ones. This layer's mean shift is negative from the blank and positive from the stack with no layer, so the calculation doesn't show which way it moves a threshold.", "threshold_shift_of_all_cells_V": {"mean": -0.185, "standard_error": 0.107, "cells": 119, "mean_from_the_stack_with_no_layer": 0.08}, "r2SCAN": {"vacuum_step_hafnia_less_silica_eV": 0.058, "slab_gap_eV": 3.559, "highest_filled_state_shares": {"O": 0.95, "Si": 0.0, "Hf": 0.05, "Ge": 0.0, "P": 0.0}, "lowest_empty_state_shares": {"O": 0.58, "Si": 0.06, "Hf": 0.06, "Ge": 0.21, "P": 0.08}, "threshold_shift_V": -1.666, "largest_force_left_eV_per_angstrom": 0.087, "dopants": {"Ge": {"effective_coordination_number": 3.92, "oxygen_bond_angstrom": 1.759, "share_of_its_oxygens_on_Si": 0.12, "share_of_its_oxygens_on_Hf": 0.38}, "P": {"effective_coordination_number": 3.9, "oxygen_bond_angstrom": 1.541, "share_of_its_oxygens_on_Si": 0.14, "share_of_its_oxygens_on_Hf": 0.55}}, "Si_O_Si_bridges": 46, "oxygens_on_one_Si": 4, "O_O_bonds": 0}, "structure_from_the_learned_potentials": {"cell_angstrom": [10.5, 10.5, 30.0], "elements": "O O O Si O Si O Si O O O Si Si O Si O Si O O Si O O O Si Si O O O Si Si O Si O Si O Si O Si O Si O O Si O Si O O O O Si O O O O O O O O O O Si O Si O Si O O O O O Si O Hf Hf O Hf O O O O O O Hf O Hf Hf O Hf O Hf O O O O O Hf Hf Hf O O Hf O Hf O O O O Hf Hf O O O Hf O O O Hf O O Hf O O O Hf O O O O O O Hf O Hf O O O Hf O O Hf O O Hf O Ge P O O O O P O P O O O O O P O O O O P P O O Ge O O O", "tags": "111010011010001111101001000000111001010101100100101101010011110010001110222112122122121111221112111212121121212122121122212221212111212212121221111111111111111111111111111", "positions_angstrom": [[2.569, 5.79, 9.938], [4.517, 1.981, 11.593], [4.532, 0.169, 9.788], [3.048, 6.274, 8.501], [8.154, 5.625, 12.495], [3.704, 4.766, 6.036], [3.866, 1.414, 7.546], [4.649, 0.353, 11.383], [0.829, 8.939, 12.065], [5.513, 8.206, 5.421], [5.508, 2.737, 16.952], [8.765, 9.824, 6.354], [5.03, 0.634, 8.363], [2.208, 0.648, 5.597], [2.386, 8.918, 11.471], [6.086, 10.163, 11.796], [5.63, 7.233, 9.108], [8.515, 8.716, 11.62], [8.536, 1.596, 9.885], [8.962, 6.721, 6.545], [5.227, 6.12, 10.316], [8.94, 5.704, 7.824], [10.147, 10.12, 5.509], [3.718, 6.07, 11.049], [7.987, 1.631, 8.34], [7.657, 6.452, 5.574], [0.04, 3.918, 8.982], [5.44, 9.821, 7.471], [5.764, 9.775, 5.864], [8.961, 4.293, 8.621], [3.398, 10.066, 12.086], [6.882, 8.751, 11.49], [1.047, 1.359, 9.085], [3.611, 1.467, 5.946], [2.461, 5.691, 5.433], [7.282, 6.598, 13.489], [8.666, 0.412, 7.543], [9.219, 1.842, 11.348], [1.766, 6.825, 7.68], [1.017, 10.232, 9.136], [6.324, 6.992, 7.618], [8.062, 4.466, 10.049], [3.333, 3.127, 11.647], [6.371, 1.542, 8.413], [6.106, 6.777, 6.013], [9.536, 0.467, 12.123], [8.414, 3.063, 7.691], [5.112, 5.533, 5.61], [2.178, 9.413, 9.931], [1.471, 6.856, 6.07], [6.495, 8.313, 9.957], [10.148, 9.739, 9.858], [4.819, 0.511, 5.269], [3.732, 4.684, 11.891], [8.879, 8.308, 6.95], [6.152, 4.064, 12.299], [3.632, 4.993, 7.656], [3.628, 3.132, 5.623], [3.221, 7.507, 11.686], [0.133, 2.595, 11.207], [9.91, 9.534, 11.448], [6.425, 7.65, 12.601], [1.202, 9.896, 6.016], [1.726, 8.403, 5.536], [7.714, 4.295, 11.656], [1.096, 9.805, 7.62], [4.09, 7.516, 8.699], [7.354, 10.024, 5.537], [8.326, 2.895, 12.167], [2.434, 3.102, 10.318], [0.916, 2.796, 9.824], [10.402, 6.494, 5.803], [4.189, 9.459, 24.297], [9.446, 9.454, 24.309], [5.336, 0.706, 24.731], [2.709, 9.293, 20.487], [1.788, 4.133, 21.049], [0.409, 2.454, 22.912], [3.957, 4.998, 17.167], [5.661, 5.958, 22.912], [5.332, 4.208, 24.726], [2.17, 2.509, 19.072], [4.185, 5.955, 24.296], [8.192, 2.454, 22.726], [6.049, 1.195, 15.918], [1.527, 0.706, 23.194], [6.939, 4.245, 21.104], [0.864, 4.063, 19.298], [5.528, 9.949, 16.739], [0.373, 7.44, 19.357], [0.412, 9.455, 22.914], [8.187, 5.957, 22.725], [1.725, 0.618, 20.991], [6.715, 7.681, 21.128], [4.489, 0.951, 20.572], [1.522, 7.704, 23.19], [3.347, 2.84, 20.636], [0.479, 0.809, 19.361], [9.156, 0.221, 19.853], [2.896, 0.71, 24.67], [8.009, 9.267, 20.658], [0.089, 7.7, 24.724], [5.322, 6.256, 20.558], [5.331, 7.706, 24.728], [6.367, 1.933, 19.198], [6.97, 0.785, 21.148], [8.15, 0.706, 24.688], [5.97, 4.477, 17.791], [4.186, 2.455, 24.299], [4.141, 7.807, 20.19], [2.934, 5.952, 22.707], [9.468, 7.268, 17.23], [1.523, 4.204, 23.192], [2.94, 9.466, 22.709], [6.634, 3.027, 14.554], [5.667, 9.459, 22.917], [7.972, 2.834, 20.286], [10.016, 2.725, 19.927], [2.892, 4.207, 24.665], [9.444, 2.451, 24.309], [0.407, 5.953, 22.909], [9.237, 7.917, 20.171], [8.146, 7.706, 24.682], [6.777, 4.206, 23.208], [0.088, 4.203, 24.726], [9.926, 1.634, 15.124], [2.939, 2.453, 22.708], [7.252, 5.272, 16.559], [2.892, 7.708, 24.66], [0.79, 0.92, 17.368], [4.841, 8.66, 18.112], [9.993, 5.537, 19.09], [9.441, 5.952, 24.308], [5.836, 6.465, 18.677], [8.146, 4.205, 24.682], [8.196, 9.463, 22.726], [9.074, 5.158, 17.268], [0.093, 0.703, 24.729], [1.521, 7.675, 20.978], [6.781, 0.707, 23.211], [4.208, 1.435, 14.73], [5.666, 2.456, 22.918], [6.776, 7.707, 23.209], [6.212, 9.842, 19.436], [0.646, 2.245, 16.319], [0.824, 6.02, 14.793], [1.913, 5.942, 18.351], [4.482, 4.344, 20.076], [8.125, 7.415, 14.591], [8.058, 1.13, 16.789], [3.329, 2.618, 14.441], [3.528, 9.852, 18.752], [5.873, 4.081, 13.855], [0.115, 3.62, 17.268], [7.641, 0.509, 14.517], [0.472, 7.576, 14.855], [2.192, 2.816, 15.475], [4.312, 3.91, 14.287], [5.884, 0.751, 20.009], [9.475, 9.732, 15.727], [7.856, 3.945, 18.591], [1.038, 9.322, 19.114], [10.098, 5.332, 15.423], [2.902, 6.068, 17.154], [8.765, 0.619, 15.532], [3.486, 7.476, 17.108], [1.285, 5.56, 13.489], [9.424, 7.968, 15.632], [6.141, 5.582, 14.194], [2.601, 2.627, 13.069], [2.05, 5.864, 15.846]]}, "structure_after_r2SCAN": {"cell_angstrom": [10.5, 10.5, 30.0], "elements": "O O O Si O Si O Si O O O Si Si O Si O Si O O Si O O O Si Si O O O Si Si O Si O Si O Si O Si O Si O O Si O Si O O O O Si O O O O O O O O O O Si O Si O Si O O O O O Si O Hf Hf O Hf O O O O O O Hf O Hf Hf O Hf O Hf O O O O O Hf Hf Hf O O Hf O Hf O O O O Hf Hf O O O Hf O O O Hf O O Hf O O O Hf O O O O O O Hf O Hf O O O Hf O O Hf O O Hf O Ge P O O O O P O P O O O O O P O O O O P P O O Ge O O O", "tags": "111010011010001111101001000000111001010101100100101101010011110010001110222112122122121111221112111212121121212122121122212221212111212212121221111111111111111111111111111", "positions_angstrom": [[2.582, 5.814, 9.946], [4.594, 2.018, 11.53], [4.541, 0.164, 9.783], [3.048, 6.274, 8.501], [8.265, 5.685, 12.433], [3.704, 4.766, 6.036], [3.866, 1.414, 7.546], [4.687, 0.385, 11.372], [0.865, 8.978, 12.043], [5.513, 8.206, 5.421], [5.768, 2.769, 16.903], [8.765, 9.824, 6.354], [5.03, 0.634, 8.363], [2.208, 0.648, 5.597], [2.424, 8.964, 11.464], [6.126, 10.197, 11.769], [5.635, 7.255, 9.104], [8.552, 8.752, 11.551], [8.54, 1.609, 9.882], [8.962, 6.721, 6.545], [5.252, 6.146, 10.302], [8.94, 5.704, 7.824], [10.147, 10.12, 5.509], [3.745, 6.108, 11.045], [7.987, 1.631, 8.34], [7.657, 6.452, 5.574], [0.04, 3.918, 8.982], [5.44, 9.821, 7.471], [5.764, 9.775, 5.864], [8.961, 4.293, 8.621], [3.428, 10.12, 12.078], [6.922, 8.789, 11.456], [1.106, 1.395, 9.034], [3.611, 1.467, 5.946], [2.461, 5.691, 5.433], [7.427, 6.674, 13.444], [8.666, 0.412, 7.543], [9.248, 1.862, 11.337], [1.766, 6.825, 7.68], [1.058, 10.271, 9.126], [6.324, 6.992, 7.618], [8.069, 4.487, 10.023], [3.407, 3.161, 11.608], [6.371, 1.542, 8.413], [6.106, 6.777, 6.013], [9.561, 0.491, 12.115], [8.414, 3.063, 7.691], [5.112, 5.533, 5.61], [2.213, 9.453, 9.92], [1.471, 6.856, 6.07], [6.501, 8.349, 9.93], [10.188, 9.807, 9.849], [4.819, 0.511, 5.269], [3.8, 4.711, 11.854], [8.879, 8.308, 6.95], [6.232, 4.159, 12.262], [3.632, 4.993, 7.656], [3.628, 3.132, 5.623], [3.273, 7.563, 11.652], [0.185, 2.567, 11.184], [9.948, 9.572, 11.432], [6.501, 7.689, 12.574], [1.202, 9.896, 6.016], [1.726, 8.403, 5.536], [7.786, 4.348, 11.636], [1.096, 9.805, 7.62], [4.09, 7.516, 8.699], [7.354, 10.024, 5.537], [8.396, 2.951, 12.146], [2.47, 3.127, 10.303], [0.954, 2.814, 9.806], [10.402, 6.494, 5.803], [4.756, 9.631, 24.141], [10.013, 9.626, 24.153], [5.903, 0.878, 24.575], [3.26, 9.478, 20.343], [2.327, 4.293, 20.86], [0.977, 2.626, 22.756], [4.366, 5.127, 16.962], [6.229, 6.13, 22.756], [5.899, 4.38, 24.57], [2.592, 2.657, 18.875], [4.752, 6.127, 24.14], [8.759, 2.626, 22.57], [6.314, 1.29, 15.802], [2.094, 0.878, 23.038], [7.432, 4.414, 20.968], [1.306, 4.23, 19.146], [5.938, 10.004, 16.576], [0.916, 7.599, 19.292], [0.98, 9.627, 22.758], [8.754, 6.129, 22.569], [2.3, 0.838, 20.833], [7.236, 7.831, 20.953], [4.991, 1.068, 20.401], [2.089, 7.876, 23.034], [3.805, 2.944, 20.428], [0.963, 0.968, 19.249], [9.644, 0.413, 19.747], [3.463, 0.882, 24.514], [8.512, 9.425, 20.511], [0.656, 7.872, 24.568], [5.852, 6.398, 20.437], [5.899, 7.878, 24.572], [6.875, 2.08, 19.056], [7.462, 0.935, 20.991], [8.717, 0.878, 24.532], [6.296, 4.486, 17.768], [4.754, 2.627, 24.143], [4.674, 7.961, 20.082], [3.502, 6.124, 22.552], [9.604, 7.429, 17.107], [2.09, 4.376, 23.036], [3.508, 9.638, 22.553], [6.799, 3.127, 14.487], [6.234, 9.631, 22.761], [8.47, 2.963, 20.203], [10.496, 2.898, 19.842], [3.459, 4.379, 24.509], [10.011, 2.623, 24.153], [0.974, 6.125, 22.753], [9.804, 8.113, 20.12], [8.714, 7.878, 24.526], [7.344, 4.378, 23.052], [0.656, 4.375, 24.571], [10.188, 1.76, 15.003], [3.506, 2.625, 22.552], [7.561, 5.26, 16.461], [3.46, 7.88, 24.504], [1.066, 1.025, 17.247], [5.328, 8.723, 17.98], [10.47, 5.732, 18.955], [10.008, 6.124, 24.152], [6.279, 6.586, 18.539], [8.713, 4.377, 24.526], [8.763, 9.635, 22.57], [9.369, 5.31, 17.201], [0.66, 0.875, 24.573], [2.091, 7.831, 20.848], [7.348, 0.879, 23.056], [4.428, 1.515, 14.63], [6.233, 2.628, 22.762], [7.344, 7.879, 23.053], [6.718, 9.985, 19.265], [0.873, 2.36, 16.225], [1.133, 6.179, 14.714], [2.378, 6.098, 18.206], [5.032, 4.394, 19.787], [8.346, 7.511, 14.457], [8.34, 1.23, 16.665], [3.526, 2.688, 14.392], [4.032, 9.959, 18.59], [6.012, 4.181, 13.827], [0.412, 3.743, 17.181], [7.894, 0.67, 14.375], [0.734, 7.721, 14.8], [2.447, 2.916, 15.457], [4.464, 3.998, 14.228], [6.392, 0.887, 19.842], [9.727, 9.851, 15.514], [8.275, 4.095, 18.528], [1.546, 9.492, 19.019], [10.444, 5.464, 15.367], [3.33, 6.217, 16.98], [9.019, 0.742, 15.39], [3.941, 7.61, 16.935], [1.544, 5.744, 13.382], [9.644, 8.085, 15.508], [6.294, 5.671, 14.174], [2.732, 2.673, 13.052], [2.417, 6.053, 15.701]]}, "run_times": ["melt and quench of 2 cells with the learned potential PET-MAD, 64 runs (171 atoms): 2,592 to 8,457 s each on 4 vCPUs (AMD EPYC, Intel Xeon).", "r²SCAN relaxation, 127 runs (171 atoms): 116 to 1,870 s each on 16 vCPUs (AMD EPYC, Intel Xeon).", "HSE06 single point, 4 runs (171 atoms): 499 to 594 s each on 16 vCPUs (AMD EPYC)."]}